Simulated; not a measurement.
{"material": "amorphous Ge₁₉In₁₆As₅Se₆₀", "family": "selector and phase-change alloys", "design": {"base": "Se", "second": "As", "second_percent": 5, "third": "In", "third_percent": 16, "fourth": "Ge", "fourth_percent": 19}, "nominal_atomic_percent": {"As": 5.0, "Ge": 19.0, "In": 16.0, "Se": 60.0}, "method": "One cell of this glass, which learned potentials quenched from the melt and DFT then relaxed. One cell's values scatter about the glass's. The melts were cooled under a load, which was chosen to bring six trial glasses near their measured densities. So fast a quench leaves more disorder than a real glass has, and the composition may really crystallise or unmix. VASP then calculated the cells in r²SCAN+rVV10 at one k-point, without spin. A learned potential proposes how the ions follow a strain or a field, and directions in which it slides are pinned. That can leave one cell's modulus a fifth too high. The moduli are Voigt's averages, an upper bound. Neighbours are counted within 0.4 Å of the sum of their covalent radii but not across four-membered rings, and their means are over the atoms. The mean bond length averages each kind of bond's median. The formation energy is from the elements' crystals and molecules, with no correction. The electrons' responses are plain r²SCAN's. The spectrum is of independent electrons on a finer mesh, with the empty bands raised by HSE06's shift. Tauc's line is fitted where α is 100,000 to 400,000 per cm. The index is at 1550 nm, from that spectrum alone. The index leaves out the defects' absorption, below the Tauc gap or under 0.25 eV in r²SCAN. A nearly gapless cell's index can be a fifth from the others'.", "check_against_measurements": {"summary": "Against measurements on chalcogenide films and glasses, this method's mean error, and its root-mean-square error in a change, were: density 3% low and 4% (32 cases, and 1 with no value); Young's modulus 14% low and 20% (32 cases); index 7% high and 11% (18 cases); dielectric constant κ 4% high and 24% (8 cases, and 2 with no value); Tauc gap 22% low and 29% (27 cases). Over amorphous materials of all sorts, they were 1% high and 2% for 50 bond lengths, and 1% high and 13% for 53 coordination numbers. Between like materials the Tauc gap did no better than predicting no change. There were too few cases to judge dielectric constant κ. No formation energy or thermal conductivity was compared.", "properties": {"density": {"bar": "met", "least_change_taken_as_resolved": "10%"}, "Young's modulus": {"bar": "missed, with an error in a change of 20%, against a bar of 13% and 44% for predicting no change", "least_change_taken_as_resolved": "22%"}, "refractive index": {"bar": "missed, with an error in a change of 11%, against a bar of 3.5% and 22% for predicting no change", "least_change_taken_as_resolved": "13%"}, "mean bond length": {"bar": "missed, with an error in a change of 2.7% among films, against a bar of 2% and 22% for predicting no change", "least_change_taken_as_resolved": "4%"}, "mean coordination number": {"bar": "missed, with an error in a change of 13% (15% among films), against a bar of 10% and 69% for predicting no change", "least_change_taken_as_resolved": "17%"}}, "failed": {"Tauc gap, between like materials": "an error in a change of 29%, against a bar of 9% and 24% for predicting no change"}}, "atoms_in_the_cell": {"As": 5, "Ge": 19, "In": 15, "Se": 59}, "density_g_per_cm3": 4.843, "youngs_modulus_gpa": 22.881, "mean_coordination": 3.143, "mean_bond_length_angstrom": 2.561, "formation_energy_ev_per_atom": -0.313, "static_dielectric_constant": 14.043, "refractive_index": 2.847, "tauc_gap_ev": 1.265, "bulk_modulus_gpa": 18.672, "shear_modulus_gpa": 8.829, "electronic_dielectric_constant": 7.72, "hse06_gap_between_levels_at_gamma_ev": 1.191, "failures": [], "structure_from_the_learned_potential": {"cubic_cell_side_angstrom": 14.113, "positions_angstrom": {"As": [[4.125, 10.964, 12.349], [11.297, 8.175, 9.98], [12.897, 13.528, 5.466], [0.446, 2.575, 7.392], [3.866, 4.061, 4.35]], "Ge": [[7.033, 4.788, 5.028], [0.533, 13.022, 12.475], [9.836, 2.771, 9.62], [9.608, 11.818, 1.09], [5.118, 8.66, 5.16], [1.036, 12.463, 5.319], [11.897, 2.874, 5.064], [10.546, 8.083, 6.327], [5.82, 1.292, 9.634], [10.546, 8.849, 3.273], [3.501, 4.046, 1.185], [3.1, 3.392, 9.616], [0.459, 9.623, 11.498], [12.824, 0.358, 0.223], [13.57, 9.443, 5.682], [9.177, 6.463, 7.799], [10.74, 3.308, 13.477], [5.726, 12.028, 10.793], [1.179, 6.539, 13.831]], "In": [[5.276, 4.419, 12.142], [10.155, 1.109, 2.216], [0.342, 8.261, 2.25], [0.216, 12.285, 8.924], [11.795, 7.368, 13.806], [6.032, 12.717, 0.49], [6.564, 5.542, 1.364], [5.009, 12.151, 6.361], [8.97, 14.057, 12.105], [3.44, 12.645, 3.076], [7.397, 10.178, 7.808], [13.745, 5.859, 5.617], [8.086, 11.235, 4.358], [8.51, 6.261, 11.504], [6.096, 4.915, 8.495]], "Se": [[8.289, 5.729, 3.248], [11.673, 3.115, 11.406], [4.016, 2.08, 11.36], [12.427, 13.824, 12.124], [12.272, 3.409, 7.385], [3.056, 13.826, 5.519], [10.684, 11.046, 4.405], [8.432, 4.213, 6.928], [12.833, 10.698, 10.374], [13.859, 7.282, 11.96], [10.213, 9.615, 8.262], [7.565, 12.65, 6.538], [2.396, 2.764, 2.766], [11.92, 4.981, 4.015], [1.056, 0.219, 0.305], [1.884, 13.35, 10.608], [8.033, 13.261, 2.208], [7.632, 8.805, 5.488], [13.738, 1.476, 4.428], [9.575, 11.7, 12.912], [5.954, 2.809, 4.228], [5.29, 5.995, 6.109], [11.701, 13.031, 1.905], [4.506, 2.656, 7.818], [7.532, 3.824, 10.768], [3.933, 5.599, 10.027], [4.653, 13.235, 8.991], [4.113, 5.918, 2.578], [1.168, 7.877, 4.644], [1.289, 10.772, 6.999], [4.02, 8.775, 11.363], [9.841, 1.767, 4.675], [1.606, 4.463, 6.436], [2.407, 4.578, 13.222], [2.408, 8.276, 0.636], [9.971, 8.506, 12.017], [1.124, 11.488, 3.16], [4.723, 9.758, 7.425], [13.67, 5.828, 1.265], [0.837, 10.87, 13.471], [7.685, 10.887, 10.287], [5.632, 3.191, 0.483], [12.676, 13.914, 7.794], [9.433, 0.384, 9.676], [4.166, 0.112, 1.28], [12.281, 9.401, 1.364], [7.302, 7.262, 9.16], [12.309, 2.593, 1.083], [9.883, 5.461, 13.997], [6.303, 6.735, 13.15], [6.331, 13.944, 12.244], [2.223, 9.288, 9.946], [8.893, 1.876, 14.034], [0.761, 3.192, 9.736], [10.621, 5.822, 9.647], [5.73, 10.266, 13.975], [12.93, 7.641, 7.363], [8.773, 9.67, 1.693], [5.362, 11.041, 3.787]]}}, "structure_relaxed_by_dft": {"cubic_cell_side_angstrom": 14.077, "positions_angstrom": {"As": [[4.128, 11.092, 12.469], [11.25, 8.17, 9.925], [12.86, 13.556, 5.234], [0.413, 2.556, 7.429], [3.729, 4.061, 4.346]], "Ge": [[6.905, 4.692, 5.092], [0.468, 13.089, 12.304], [9.705, 2.717, 9.562], [10.007, 11.486, 1.646], [5.081, 8.481, 5.193], [1.042, 12.448, 5.149], [11.87, 2.89, 5.066], [10.426, 8.071, 6.235], [5.789, 1.198, 9.678], [10.661, 8.645, 3.231], [3.438, 4.02, 1.169], [3.039, 3.294, 9.695], [0.402, 9.656, 11.445], [13.042, 0.838, 0.154], [13.56, 9.425, 5.539], [9.041, 6.422, 7.749], [10.76, 3.419, 13.495], [5.788, 12.072, 10.877], [1.158, 6.617, 13.852]], "In": [[5.237, 4.335, 12.167], [10.034, 0.79, 2.265], [0.443, 8.654, 2.189], [0.042, 12.234, 8.787], [11.725, 7.462, 13.736], [6.703, 12.489, 0.36], [6.487, 5.56, 1.396], [4.992, 12.0, 6.202], [9.383, 13.942, 12.141], [3.564, 12.5, 2.776], [7.241, 10.056, 7.927], [13.742, 5.891, 5.521], [8.117, 10.959, 4.349], [8.457, 6.26, 11.502], [6.016, 4.769, 8.555]], "Se": [[8.16, 5.674, 3.347], [11.489, 3.216, 11.32], [3.981, 1.973, 11.438], [12.399, 0.136, 12.031], [12.218, 3.415, 7.406], [3.095, 13.742, 5.254], [10.765, 10.777, 4.552], [8.309, 4.082, 6.972], [12.668, 10.737, 10.396], [13.812, 7.287, 11.932], [10.103, 9.535, 8.236], [7.554, 12.434, 6.548], [2.342, 2.696, 2.712], [11.775, 5.027, 4.082], [1.281, 0.448, 14.057], [1.782, 13.319, 10.388], [7.981, 13.207, 2.619], [7.57, 8.627, 5.645], [13.829, 1.614, 4.516], [9.234, 11.687, 13.347], [5.798, 2.749, 4.261], [5.13, 5.883, 6.181], [12.157, 13.454, 1.783], [4.363, 2.566, 7.848], [7.497, 3.76, 10.792], [3.876, 5.516, 10.084], [4.698, 13.118, 8.978], [3.977, 5.927, 2.538], [1.25, 7.866, 4.547], [1.253, 10.798, 6.888], [4.005, 8.967, 11.294], [9.884, 1.684, 4.698], [1.586, 4.479, 6.495], [2.272, 4.572, 13.218], [2.487, 8.366, 0.527], [9.918, 8.566, 11.933], [1.109, 11.486, 2.958], [4.579, 9.669, 7.405], [13.596, 6.137, 1.387], [0.804, 10.97, 13.372], [7.62, 10.713, 10.406], [5.595, 3.168, 0.545], [12.45, 13.794, 7.569], [9.452, 0.348, 9.619], [4.401, 13.767, 0.805], [12.174, 9.575, 1.229], [7.181, 7.187, 9.162], [12.604, 3.072, 0.85], [9.811, 5.545, 14.001], [6.218, 6.687, 13.11], [6.609, 14.012, 12.153], [2.165, 9.351, 9.887], [9.022, 1.87, 14.075], [0.694, 3.194, 9.79], [10.52, 5.817, 9.604], [5.761, 10.118, 13.904], [12.892, 7.692, 7.244], [8.576, 9.336, 2.035], [5.32, 10.83, 3.748]]}}, "run_times": ["melt and quench on a learned NEP in LAMMPS, and an anneal on PET-MAD-S 1.6, 6 runs (98 to 102 atoms): 917 to 1,437 s each on 4 vCPUs (AMD EPYC).", "r²SCAN+rVV10 relaxation in VASP, 6 runs (98 to 102 atoms): 378 to 1,406 s each on 16 vCPUs (AMD EPYC, Intel Xeon).", "r²SCAN response to a field in VASP, 4 runs (98 to 102 atoms): 1,190 to 2,074 s each on 16 vCPUs (AMD EPYC).", "r²SCAN+rVV10 force constants in VASP, 4 runs (98 to 102 atoms): 348 to 675 s each on 16 vCPUs (AMD EPYC).", "r²SCAN+rVV10 elastic constants in VASP, 6 runs (98 to 102 atoms): 698 to 1,066 s each on 16 vCPUs (AMD EPYC).", "HSE06 levels in VASP, 4 runs (98 to 102 atoms): 183 to 258 s each on 16 vCPUs (AMD EPYC, Intel Xeon).", "r²SCAN optical spectrum in VASP, 4 runs (98 to 102 atoms): 306 to 493 s each on 16 vCPUs (AMD EPYC, Intel Xeon)."]}